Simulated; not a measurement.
{"formula": "Ga2O3", "space_group": "C2/m", "property": "vacancy", "of": {"defect": "Ga vacancy", "site": ["Ga", "4i", 0.0905, 0, 0.2948], "charge": 0}, "method": {"name": "r²SCAN supercell, relaxed in a fixed cell", "program": "dft", "known_error": "In 25 pure metals the vacancy's energy was 0.3 eV from the measured one on average and up to 1.1 eV off, and five vacancies other than O's in compounds with a gap were 0.2 to 1.1 eV too low; no alloy or metallic compound was checked, and of magnetic compounds only two oxides, whose O vacancies were 0.3 and 0.9 eV too high."}, "notes": ["It is in a supercell of 100 atoms that repeats every 10.6 Å.", "In the compound the chemical potential of Ga is at most its element's, and wherever it is lower, the vacancy costs less by as much.", "Only the neutral defect was calculated, though in a crystal with a gap a charged one may cost less.", "An element's sites are numbered in the order in which the structure lists them.", "The remaining notes are on the crystal's structure and ground state.", "The gap in r²SCAN is typically 20 to 30% too narrow, by our tests."], "structure": {"cell": {"a": 12.255, "b": 3.039, "c": 5.808, "beta": 103.81}, "sites": [["Ga", "4i", 0.0905, 0, 0.2948], ["Ga", "4i", 0.3413, 0, 0.1855], ["O", "4i", 0.1642, 0, 0.6092], ["O", "4i", 0.1733, 0, 0.0635], ["O", "4i", 0.4963, 0, 0.7562]], "relaxed_in": "r²SCAN", "starting_structure": "a measured one from the Crystallography Open Database"}, "values": {"formation_energy_with_its_atom_put_in_its_element_eV": 9.58, "the_same_with_no_atom_moved_eV": 10.3, "element_as": "α-Ga (space group Cmce)", "change_of_net_moment_muB": 1.0}, "ground_state": {"method": "r²SCAN", "program": "dft", "energy_above_hull_meV_per_atom": 0, "magnetic_order": "none"}, "notes_on_the_results": {"notes": ["Of the sites that DFT relaxed, the cheapest is Ga1.", "Relaxing moves the nearest atoms: 4 O by between 0.68 Å inwards and 0.19 Å outwards. The distances that shorten by 0.4 Å or more, to under 3.6 Å, are 1 O–O from 2.95 to 1.32 Å, 1 Ga–O from 3.55 to 2.77 Å, 1 Ga–O from 3.40 to 2.89 Å and 1 O–O from 3.95 to 3.25 Å.", "The crystal's gap in r²SCAN is 3.02 eV, and the vacancy leaves 4.0 electrons in it, about 0.5 eV above the valence band, and 2.0 electrons in it, about 1.0 eV above the valence band, and 1.0 empty states in it, about 1.9 eV above the valence band. Further filled levels lie up to about 0.2 eV above the valence band.", "A learned potential (PET-OMat) gave DFT its first guesses. It also pushed the atoms around this vacancy to look for other minima, and the lowest that it reached in that way led DFT to the form that counts. Such a search can miss a still lower one. Eight further starting structures for DFT had a new bond between two of the vacancy's anions. Those gave no clearly lower form. Also relaxed: Ga1 from its first guess, 0.18 eV higher (its largest move is O's 0.18 Å and its highest filled level lies about 0.3 eV above the valence band); Ga1 from a starting structure with bonded anions, 0.50 eV higher (its largest move is O's 1.94 Å, its shortest new contact is O–O at 1.33 Å and its highest filled level lies about 1.5 eV above the valence band); Ga1 from a starting structure with bonded anions, 0.68 eV higher (its largest move is O's 1.32 Å, its shortest new contact is O–O at 1.43 Å and its highest filled level lies about 1.0 eV above the valence band); Ga2 from its first guess, 0.72 eV higher; Ga2 from a pushed guess, 0.93 eV higher; Ga2 from a starting structure with bonded anions, 1.44 eV higher; Ga1 from a starting structure with bonded anions, 1.60 eV higher; Ga2 from a starting structure with bonded anions, 1.82 eV higher; Ga2 from a starting structure with bonded anions, 2.23 eV higher."]}, "run_times": {"this_property": ["The learned potential PET-OMat, relaxations of a supercell with a vacancy (99 atoms, 2 defect positions): 83 s on 16 vCPUs (Intel Xeon).", "r²SCAN relaxation in a fixed cell, 27 runs (9 k-points): from 54 s (99 atoms, 5 steps) to 5.5 min (99 atoms, spin-polarised, 12 steps) on 16 vCPUs (AMD EPYC), summing to 64 min.", "r²SCAN single point, 32 runs (99 atoms, spin-polarised): from 56 s to 2.1 min (both of those: 9 k-points) on 16 vCPUs, summing to 44 min.", "r²SCAN single point, 2 runs (10 atoms): 7 s (90 k-points) and 7 s (160 k-points) on 4 vCPUs (AMD EPYC).", "Together these used 29 vCPU-hours.", "Its runs, timed or not, include those on the perfect crystal, but not any shared ones behind its element's energy."]}}